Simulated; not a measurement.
{"formula": "MoF5", "space_group": "C2/m", "property": "relaxed structure and ground state", "method": {"name": "r²SCAN+rVV10", "program": "dft", "in_general": "The crystal is relaxed with density functional theory in a plane-wave PAW code, using r²SCAN+rVV10, with spin. That is r²SCAN, a meta-GGA functional, with the nonlocal rVV10 term for dispersion forces. DFT starts from a learned potential's guess (PET-MAD or PET-OMat) where that lies near the starting structure, and from the starting structure too where the guess goes far. A few collinear magnetic orders are tried wherever a moment survives, and the relaxation keeps the starting symmetry unless such an order lowers it. All this is at 0 K, for perfectly ordered crystals, without zero-point energy, spin–orbit coupling or a Hubbard U."}, "caution": "Some of these results are doubtful; see the notes after them.", "structure": {"cell": {"a": 9.353, "b": 14.065, "c": 4.92, "beta": 98.83}, "sites": [["Mo", "4g", 0, 0.2066, 0], ["Mo", "4i", 0.2601, 0, 0.7449], ["F", "4i", 0.1286, 0, 0.4318], ["F", "4i", 0.342, 0, 0.1041], ["F", "8j", 0.1119, 0.1877, 0.331], ["F", "8j", 0.1175, 0.2965, 0.877], ["F", "8j", 0.1275, 0.1026, 0.8694], ["F", "8j", 0.125, 0.4059, 0.3633]], "relaxed_in": "r²SCAN+rVV10", "starting_structure": "a calculated one from the Materials Project", "before_relaxation": {"space_group": "C2/m", "cell": {"a": 9.505, "b": 14.109, "c": 5.052, "beta": 96.62}, "sites": [["Mo", "4g", 0, 0.2069, 0], ["Mo", "4i", 0.2596, 0, 0.7422], ["F", "4i", 0.1328, 0, 0.4434], ["F", "4i", 0.3372, 0, 0.0886], ["F", "8j", 0.1055, 0.1878, 0.3192], ["F", "8j", 0.1186, 0.2966, 0.8807], ["F", "8j", 0.1272, 0.1024, 0.8696], ["F", "8j", 0.1272, 0.4053, 0.3667]]}}, "values": {"volume_Å3_per_atom": 13.32, "density_g_per_cm3": 3.97, "formation_energy_eV_per_atom": -2.7, "cohesive_energy_eV_per_atom": 4.44, "band_gap_eV": 0.73, "least_direct_gap_eV": 0.73, "magnetic_order": "ferrimagnetic", "net_spin_moment_μB_per_formula_unit": 0.0, "largest_atomic_spin_moment_μB": 0.47}, "notes_on_the_results": {"notes": ["Relaxed MoF₅: space group C2/m, 24 atoms in the primitive cell, 13.32 Å³ per atom, 3.97 g/cm³", "Neighbours: Mo1 has 6 F (2 at 1.82, 2 at 1.84 and 2 at 2.05 Å) [MoF₆ octahedron, uneven bonds, angles 84 to 96°]. Mo2 has 6 F (4 at 1.81 to 1.83 and 2 at 2.06 Å) [MoF₆ octahedron, uneven bonds, angles 84 to 96°]. F1, F2, F3, F4 and F6 have 1 Mo at 1.81 to 1.84 Å. F5 has 2 Mo at 2.05 and 2.06 Å (178° apart).", "The strongest bonds, judged by their lengths, form separate Mo₄F₂₀ groups, and the shortest contact between those is F–F at 2.60 Å.", "Formation energy: −2.700 eV per atom, from bcc Mo (space group Im-3m) and F₂ molecules.", "Magnetism: ferrimagnetic, with no net moment. Its opposed Mo moments are equal, as in an antiferromagnet, and it counts as ferrimagnetic only because no symmetry relates their sites. Spins are opposed in all of the Mo1–Mo2 pairs at 4.11 Å and in all at 4.77 Å. The pairs that F bridges at over 140° are Mo–F–Mo at 4.11 Å (178°), all opposed. The moments within atomic spheres, whose radii are about 0.4 of each atom's shortest bond and so grow with it, are Mo1 0.47, Mo2 −0.47, F4 0.06, F6 −0.06 μB.", "No state is clearly lower than this one, of those found from 23 collinear starts. On the structure relaxed from parallel spins, rougher runs with fewer k-points give the states these energies in meV per Mo, by the share of pairs that are opposed: all of Mo1–Mo2 at 4.12 Å, all at 4.77 Å and all of Mo1–Mo1 at 4.92 Å, −29; all of Mo1–Mo2 at 4.12 Å, half at 4.77 Å and none of Mo1–Mo1 at 4.92 Å, −29; all of Mo1–Mo2 at 4.12 Å, none at 4.77 Å and all of Mo1–Mo1 at 4.92 Å, −29; this order (all of Mo1–Mo2 at 4.12 Å, all at 4.77 Å and none of Mo1–Mo1 at 4.92 Å), −28; parallel, 0. With each relaxed and with the full k-points, this state lies 29 meV per Mo below parallel spins. The order that is lowest in the list has no final run to set against this one, so the pattern of the opposed spins is in doubt. The list leaves out further states, from −28 up.", "Band gap (r²SCAN+rVV10): 0.73 eV, direct, at the zone-boundary point k = (0.5, 0.5, −0.5). Both edges belong to the spin of the negative moments. The valence bands are as high at Γ, to within 0.01 eV. Here k is in the reciprocal axes of the conventional cell."], "on_the_method": {"caveats": ["The order that is lowest in the list has no final run to set against this one, so the pattern of the opposed spins is in doubt."]}}, "run_times": {"this_calculation": ["r²SCAN+rVV10 single point, 29 runs (spin-polarised): from 5 s (24 atoms, 45 k-points, light settings) to 31 s (48 atoms, 24 k-points, light settings) on 16 vCPUs, summing to 5.5 min.", "r²SCAN+rVV10 single point (24 atoms, 45 k-points, light settings): 9 s on 4 vCPUs (AMD EPYC).", "r²SCAN+rVV10 relaxation, 6 runs (spin-polarised): from 14 s (24 atoms, 128 k-points, 2 steps) to 38 s (48 atoms, 3×3×3 k-mesh, 7 steps) on 16 vCPUs (AMD EPYC), summing to 2.2 min.", "r²SCAN+rVV10 single point with band energies, 2 runs (24 atoms, 128 k-points, spin-polarised): 19 s (bands at 72 k-points) and 28 s (bands at 124 k-points) on 16 vCPUs (AMD EPYC).", "Together these used 2.3 vCPU-hours."]}}